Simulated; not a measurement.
{"formula": "Hf5Co2Au", "space_group": "I4/mcm", "property": "electric field gradients and quadrupole couplings", "method": {"name": "r²SCAN", "program": "dft", "known_error": "These runs use's own PAW data, which differ from the ground state's."}, "notes": ["The gradients are for atoms at rest. Vzz is the tensor's principal value of largest size. A coupling is the size of eQVzz/h, for the isotope's tabulated quadrupole moment Q (Stone, IAEA, INDC(NDS)-0833, 2021). A site's number counts its element's sites in the structure's order.", "Spin–orbit coupling is left out, which can move the gradients at and beside Hf and Au. In our tests it moved some heavy elements' by next to nothing, and Bi's in Bi₂Se₃ by over half.", "The remaining notes are on the crystal's structure and ground state.", "r²SCAN puts the magnetic metals Cr, Fe and Co too low in energy beside many of their compounds, so one that has been made can seem unstable, most of all where that element is among its competing phases."], "caution": "Some of these results are doubtful; see the notes after them.", "structure": {"cell": {"a": 7.17, "c": 11.392}, "sites": [["Hf", "4c", 0, 0, 0], ["Hf", "16l", 0.1549, 0.6549, 0.1387], ["Co", "8h", 0.3686, 0.8686, 0], ["Au", "4a", 0, 0, 0.25]], "relaxed_in": "r²SCAN", "starting_structure": "a calculated one from the Alexandria database"}, "values": {"sites": {"Hf1": {"Vzz_1e21_V_per_m2": 20.7, "asymmetry": 0.0, "isotope": "177Hf", "quadrupole_coupling_size_MHz": 1683, "highest_NQR_line_MHz": 361}, "Hf2": {"Vzz_1e21_V_per_m2": 8.49, "asymmetry": 0.22, "isotope": "177Hf", "quadrupole_coupling_size_MHz": 692, "highest_NQR_line_MHz": 148}, "Co": {"Vzz_1e21_V_per_m2": 3.3, "asymmetry": 0.81, "isotope": "59Co", "quadrupole_coupling_size_MHz": 33.5, "highest_NQR_line_MHz": 6.68}, "Au": {"Vzz_1e21_V_per_m2": 3.63, "asymmetry": 0.0, "Vzz_axis": "along c (towards a neighbouring Hf)", "isotope": "197Au", "quadrupole_coupling_size_MHz": 48.0, "highest_NQR_line_MHz": 24.0}}}, "ground_state": {"method": "r²SCAN", "program": "dft", "energy_above_hull_meV_per_atom": 91, "magnetic_order": "none"}, "notes_on_the_results": {"notes": ["At Au, a coarser mesh of k-points changes the gradient by 5%.", "By Löwdin's projections in the DFT code, Au's d orbitals hold 9.44 electrons, and dxy + dx²−y² − (dxz + dyz)/2 − dz² is +0.04, with z along the axis of Vzz. These counts move charge from anions to cations, so they compare only between sites with like neighbours, and to about 0.03 electron. A positive imbalance makes Vzz more positive, but uneven p orbitals, which aren't counted, often outweigh it.", "The gradient at Au is less sure than the known error says. Those of linear gold(I) were 11 to 38% too small, and those of square-planar gold(III) up to 1.9 mm/s off, most of all where the measured one is near zero.", "At Hf1, Hf2 and Co, a coarser mesh of k-points may change the gradient by up to a quarter, or by 0.04 × 10²¹ V/m² where it is small.", "Where the asymmetry is near 1, Vzz's sign and axis say little."]}, "run_times": {"this_property": ["r²SCAN single point with electric field gradients (16 atoms, 9×9×9 k-mesh): 4.9 min on 4 vCPUs (Intel Xeon).", "r²SCAN single point with electric field gradients on a coarser k-mesh as a check (16 atoms, 7×7×7 k-mesh): 2.0 min on 4 vCPUs (Intel Xeon).", "r²SCAN single point (16 atoms, 300 k-points): 50 s on 4 vCPUs (AMD EPYC).", "Together these used 31 vCPU-minutes."]}}